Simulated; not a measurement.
{"formula": "Ga3AlN4", "space_group": "Pm", "property": "point defect", "of": {"defect": "Ga on Al's site"}, "method": {"name": "r²SCAN supercell at one k-point, searched from several starting structures in PBEsol, corrected for its size, and set against HSE06's band edges", "program": "VASP 6.6.1, with our DFT code for the band edges and the permittivity, and pydefect 0.10.1 for the correction", "known_error": "This sort of defect wasn't checked systematically, but donors' levels deeper than 0.1 eV were 0.4 eV from measured ones on average, and anion vacancies' 0.6 eV; formation energies were 0.5 eV off for Schottky and Frenkel pairs, nearly all in halides, and a like calculation of neutral oxygen vacancies was 0.8 eV off."}, "notes": ["Charges from +2 to −2 were calculated, in a supercell of 64 atoms whose images lie 9.8 Å apart. There, at one mean-value k-point, away from Γ, VASP relaxed 15 defect structures with PBEsol, and then, with r²SCAN, the best at each charge that the defect held. A relaxation stops, often at its first step in the second functional, once it is predicted to gain under 4 meV more in the first or 8 meV in the second, and that gain is counted. One that runs out of steps may have up to 50 meV left. The size correction (after Kumagai and Oba) uses a static permittivity of 9.0 to 10.1 by axis.", "N₂ is taken as no richer than at 1000 K and 1 bar, and all else is at 0 K.", "An electron that might trap itself beside it wasn't sought. Only the nearest neighbours are listed, so longer bonds may be left out. HSE06 often makes so wide a gap too narrow, by a few tenths of an eV or, in the widest, by over 2 eV, so levels may lie further from one edge or both than is given, and one just inside the true gap may be missed. The edges' error also passes into the formation energies of charged states, and of those with a shallow or localised carrier.", "The remaining notes are on the crystal's structure and ground state.", "The gap in r²SCAN is typically 20 to 30% too narrow, by our tests."], "structure": {"cell": {"a": 5.139, "b": 3.163, "c": 5.477, "beta": 90.04}, "sites": [["Ga", "1a", 0, 0, 0], ["Ga", "1a", 0.4994, 0, 0.6653], ["Ga", "1b", 0.0001, 0.5, 0.4964], ["Al", "1b", 0.4987, 0.5, 0.1642], ["N", "1a", 0.3819, 0, 0.0055], ["N", "1a", 0.879, 0, 0.6653], ["N", "1b", 0.3798, 0.5, 0.4909], ["N", "1b", 0.8675, 0.5, 0.1642]], "relaxed_in": "r²SCAN", "starting_structure": "a calculated one from the Materials Project"}, "values": {"host_band_gap_eV": 3.72, "stable_charges": [0], "transition_levels": [], "formation_energy_with_fermi_level_at_valence_band_top_eV": {"0": 0.06}, "formation_energy_with_fermi_level_in_mid_gap_eV": 0.06, "growth_for_these_energies": {"favours_the_defect": "most", "chemical_potentials_from_elements_at_0_K_eV": {"Ga": 0.0, "Al": -1.96}, "in_equilibrium_with": ["solid GaN from the Materials Project"]}}, "ground_state": {"method": "r²SCAN", "program": "our DFT code", "energy_above_hull_meV_per_atom": 4, "magnetic_order": "none"}, "notes_on_the_results": {"notes": ["Aligned by the mean electrostatic potential, HSE06's valence-band top lies 0.58 eV below r²SCAN's, and its conduction-band bottom 0.26 eV above r²SCAN's, whose gap is 2.88 eV with the supercell's settings. Unless it is said below, a deep level stays put while those edges move, so its depth changes by that edge's shift.", "The defect is neutral at every Fermi level, with no level in the gap.", "At a charge of 0, it has 4 N at 1.96 Å, where Al had 4 N at 1.90 Å.", "These energies put the crystal 4 meV per atom above its competing phases of other formulas, which is within the functional's error, so it is taken as level with them, which narrows the chemical potentials' range or fixes them.", "The remaining notes are on the crystal's structure and ground state.", "An estimate puts this formula's other structure higher. It rests on a stored DFT result in our DFT code's r²SCAN."]}, "run_times": {"this_property": ["Our DFT code, r²SCAN single point (8 atoms, 90 k-points): 5 s on 4 vCPUs (AMD EPYC 9R45).", "Our DFT code, HSE06 single point with band energies (8 atoms, 108 k-points, bands at 1 k-point): 26 s on 16 vCPUs (Intel Xeon).", "Our DFT code, r²SCAN single point with band energies (8 atoms, 216 k-points, bands at 4 k-points): 6 s on 4 vCPUs (AMD EPYC 9R45).", "Our DFT code, r²SCAN DFPT Γ-point phonons, permittivity and Born charges with their ground state (8 atoms, 168 k-points, further k-points of its own for the field's response): 50 s on 4 vCPUs (Intel Xeon Platinum 8488C).", "pydefect, finite-size charge corrections, 15 runs: 2 s each on 4 vCPUs (Intel Xeon), summing to 30 s.", "Its runs, timed or not, include those on the perfect crystal, and any on an element, but not those behind its hull of competing phases."]}}